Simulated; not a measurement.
{"formula": "ScPt", "space_group": "Cmcm", "property": "Bader charges", "method": {"name": "r²SCAN, with Bader's analysis of the density", "program": "our DFT code", "known_error": "In our tests on over 100 crystals, our DFT code's and VASP's mean charges of an element differed by 0.01 e in the median, and by about 0.3 e at most, in perchlorates, where our DFT code's match a calculation with all the electrons."}, "notes": ["Sites are numbered by element in the order of the structure's list, and are given only where an element's atoms differ by 0.05 e or more.", "A Bader charge is not an oxidation state: in a salt it's usually smaller, and in an alloy it also counts how the atoms share the space.", "Our own script averages the atoms' charges, and gives any maximum of the density on a bond between two like atoms of a non-metal or metalloid to those atoms.", "Electrons between the atoms, as in an electride, count as an atom's unless the density has a maximum there.", "The values leave out spin–orbit coupling."], "structure": {"cell": {"a": 3.398, "b": 19.407, "c": 4.394}, "sites": [["Sc", "4c", 0, 0.0596, 0.25], ["Sc", "4c", 0, 0.8072, 0.25], ["Pt", "4c", 0, 0.4418, 0.25], ["Pt", "4c", 0, 0.6675, 0.25]], "relaxed_in": "r²SCAN", "starting_structure": "a calculated one from the Open Quantum Materials Database"}, "values": {"mean_charges_e": {"Sc": 1.67, "Pt": -1.67}, "charges_of_unlike_sites_e": {"Pt1": -1.52, "Pt2": -1.81}, "mean_basin_volumes_Å3": {"Sc": 10.2, "Pt": 26.0}}, "ground_state": {"method": "r²SCAN", "program": "our DFT code", "energy_above_hull_meV_per_atom": 0, "magnetic_order": "none"}, "run_times": {"this_property": ["Our DFT code, r²SCAN single point with Bader charges (8 atoms, 640 k-points): 75 s on 4 vCPUs (Intel Xeon)."]}}